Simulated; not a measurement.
{"formula": "Pt2Cu5", "space_group": "C2/c", "property": "electric field gradients and quadrupole couplings", "method": {"name": "r²SCAN", "program": "dft", "known_error": "These runs use's own PAW data, which differ from the ground state's."}, "notes": ["The gradients are for atoms at rest. Vzz is the tensor's principal value of largest size. A coupling is the size of eQVzz/h, for the isotope's tabulated quadrupole moment Q (Stone, IAEA, INDC(NDS)-0833, 2021). A site's number counts its element's sites in the structure's order.", "Spin–orbit coupling is left out, which can move the gradients at and beside Pt. In our tests it moved some heavy elements' by next to nothing, and Bi's in Bi₂Se₃ by over half.", "We haven't compared a gradient at Pt with measurement, so the known error doesn't cover it."], "caution": "Some of these results are doubtful; see the notes after them.", "structure": {"cell": {"a": 11.684, "b": 4.47, "c": 6.821, "beta": 92.86}, "sites": [["Pt", "8f", 0.0766, 0.1786, 0.1048], ["Cu", "4e", 0, 0.6744, 0.25], ["Cu", "8f", 0.1478, 0.3282, 0.463], ["Cu", "8f", 0.2145, 0.169, 0.8165]], "relaxed_in": "r²SCAN", "starting_structure": "a calculated one from the Alexandria database"}, "values": {"sites": {"Pt": {"Vzz_1e21_V_per_m2": 4.95, "asymmetry": 0.92, "Vzz_axis": "at 41° to its shortest bond (to Cu)"}, "Cu1": {"Vzz_1e21_V_per_m2": 1.93, "asymmetry": 0.28, "isotope": "63Cu", "quadrupole_coupling_size_MHz": 10.3, "highest_NQR_line_MHz": 5.19}, "Cu2": {"Vzz_1e21_V_per_m2": -1.43, "asymmetry": 0.88, "isotope": "63Cu", "quadrupole_coupling_size_MHz": 7.6, "highest_NQR_line_MHz": 4.26}, "Cu3": {"Vzz_1e21_V_per_m2": -2.25, "asymmetry": 0.9, "isotope": "63Cu", "quadrupole_coupling_size_MHz": 12.0, "highest_NQR_line_MHz": 6.75}}}, "ground_state": {"method": "r²SCAN", "program": "dft", "energy_above_hull_meV_per_atom": 45, "magnetic_order": "none"}, "notes_on_the_results": {"notes": ["By Löwdin's projections in the DFT code, Pt's d orbitals hold 9.25 electrons, and dxy + dx²−y² − (dxz + dyz)/2 − dz² is −0.03, with z along the axis of Vzz. These counts move charge from anions to cations, so they compare only between sites with like neighbours, and to about 0.03 electron. A positive imbalance makes Vzz more positive, but uneven p orbitals, which aren't counted, often outweigh it.", "The gradient at Pt is what is left of large parts that cancel.", "At Cu1, Cu2 and Cu3, a coarser mesh of k-points may change the gradient by up to a quarter, or by 0.04 × 10²¹ V/m² where it is small.", "Where the asymmetry is near 1, Vzz's sign and axis say little.", "The remaining notes are on the crystal's structure and ground state.", "Another structure of this formula, one from Alexandria in space group C2/m, lies 9 meV per atom below the crystal."]}, "run_times": {"this_property": ["r²SCAN single point with electric field gradients (14 atoms, 1,080 k-points): 60 s on 16 vCPUs (Intel Xeon).", "r²SCAN single point with electric field gradients on a coarser k-mesh as a check (14 atoms, 576 k-points): 2.5 min on 4 vCPUs (Intel Xeon).", "r²SCAN single point (14 atoms, 576 k-points): 33 s on 16 vCPUs (Intel Xeon).", "Together these used 35 vCPU-minutes."]}}